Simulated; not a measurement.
{"material": "amorphous Ge₄₃Se₃₈Te₁₉", "family": "selector and phase-change alloys", "design": {"base": "Ge", "second": "Se", "second_percent": 38, "third": "Te", "third_percent": 19, "fourth": null, "fourth_percent": 0}, "nominal_atomic_percent": {"Ge": 43.0, "Se": 38.0, "Te": 19.0}, "method": "One cell of this glass, which learned potentials quenched from the melt and DFT then relaxed. One cell's values scatter about the glass's. The melts were cooled under a load, which was chosen to bring six trial glasses near their measured densities. So fast a quench leaves more disorder than a real glass has, and the composition may really crystallise or unmix. VASP then calculated the cells in r²SCAN+rVV10 at one k-point, without spin. A cell counts as relaxed if no force is over 0.15 eV/Å. A learned potential proposes how the ions follow a strain or a field, and directions in which it slides are pinned. That can leave one cell's modulus a fifth too high. The moduli are Voigt's averages, an upper bound. Neighbours are counted within 0.4 Å of the sum of their covalent radii but not across four-membered rings, and their means are over the atoms. The mean bond length averages each kind of bond's median. The formation energy is from the elements' crystals and molecules, whose runs had their own cutoff and k-meshes, with no correction. The electrons' responses are plain r²SCAN's. The spectrum is of independent electrons on a finer mesh, with the empty bands raised by HSE06's shift. Tauc's line is fitted where α is 100,000 to 400,000 per cm. The index is at 1550 nm, from that spectrum alone. The index leaves out the defects' absorption, below the Tauc gap or under 0.25 eV in r²SCAN. A nearly gapless cell's index can be a fifth from the others'.", "check_against_measurements": {"summary": "Against measurements on chalcogenide films and glasses, this method's mean error, and its root-mean-square error in a change, were: density 3% low and 4% (32 cases, and 1 with no value); Young's modulus 14% low and 20% (32 cases); index 7% high and 11% (18 cases); dielectric constant κ 4% high and 24% (8 cases, and 2 with no value); Tauc gap 22% low and 29% (27 cases). Over amorphous materials of all sorts, they were 1% high and 2% for 50 bond lengths, and 1% high and 13% for 53 coordination numbers. Between like materials the Tauc gap did no better than predicting no change. There were too few cases to judge dielectric constant κ. No formation energy or thermal conductivity was compared.", "properties": {"density": {"bar": "met", "least_change_taken_as_resolved": "10%"}, "Young's modulus": {"bar": "missed, with an error in a change of 20%, against a bar of 13% and 44% for predicting no change", "least_change_taken_as_resolved": "22%"}, "refractive index": {"bar": "missed, with an error in a change of 11%, against a bar of 3.5% and 22% for predicting no change", "least_change_taken_as_resolved": "13%"}, "mean bond length": {"bar": "missed, with an error in a change of 2.7% among films, against a bar of 2% and 22% for predicting no change", "least_change_taken_as_resolved": "4%"}, "mean coordination number": {"bar": "missed, with an error in a change of 13% (15% among films), against a bar of 10% and 69% for predicting no change", "least_change_taken_as_resolved": "17%"}}, "failed": {"Tauc gap, between like materials": "an error in a change of 29%, against a bar of 9% and 24% for predicting no change"}}, "atoms_in_the_cell": {"Ge": 43, "Se": 38, "Te": 19}, "density_g_per_cm3": 4.812, "youngs_modulus_gpa": 19.334, "mean_coordination": 2.86, "mean_bond_length_angstrom": 2.542, "formation_energy_ev_per_atom": -0.093, "static_dielectric_constant": 15.218, "refractive_index": 3.217, "tauc_gap_ev": 1.108, "bulk_modulus_gpa": 16.377, "shear_modulus_gpa": 7.417, "electronic_dielectric_constant": 9.287, "hse06_gap_between_levels_at_gamma_ev": 1.257, "failures": [], "structure_from_the_learned_potential": {"cubic_cell_side_angstrom": 14.186, "positions_angstrom": {"Ge": [[2.099, 7.635, 4.357], [1.029, 3.624, 8.047], [8.895, 12.852, 10.878], [13.012, 9.979, 10.373], [2.321, 5.957, 2.311], [6.179, 5.179, 10.286], [4.525, 0.737, 13.068], [6.037, 11.064, 7.408], [9.71, 12.22, 5.616], [9.992, 6.244, 11.055], [13.332, 10.279, 6.328], [13.628, 14.169, 12.188], [2.067, 4.788, 11.059], [12.832, 0.506, 1.637], [7.276, 5.016, 1.515], [0.203, 8.414, 1.617], [7.057, 9.847, 2.65], [6.847, 0.755, 9.677], [10.588, 8.904, 1.538], [2.966, 11.566, 5.228], [10.696, 7.721, 7.782], [7.533, 8.647, 9.405], [3.731, 9.584, 1.723], [11.375, 13.334, 13.056], [7.802, 6.767, 13.925], [13.651, 4.935, 4.778], [2.41, 13.145, 0.936], [3.753, 7.899, 8.498], [3.098, 2.668, 5.364], [3.111, 11.165, 11.906], [10.469, 9.219, 3.984], [13.253, 5.882, 9.717], [10.444, 0.009, 9.185], [5.35, 0.257, 6.611], [14.1, 1.526, 5.343], [2.758, 5.566, 7.618], [0.449, 12.7, 8.666], [10.758, 2.452, 11.462], [10.055, 4.772, 3.293], [7.406, 3.111, 4.177], [10.374, 1.24, 4.833], [4.864, 12.456, 1.221], [4.5, 4.441, 13.485]], "Se": [[4.498, 0.935, 4.467], [11.086, 13.158, 1.25], [12.131, 2.106, 3.371], [5.676, 2.699, 12.319], [2.321, 7.864, 0.539], [2.524, 1.166, 0.075], [5.842, 11.84, 3.312], [5.562, 8.027, 2.373], [9.899, 5.697, 8.712], [9.453, 0.565, 12.534], [8.218, 9.579, 4.723], [0.738, 9.515, 3.662], [6.176, 0.064, 0.45], [12.179, 6.445, 11.849], [7.723, 5.647, 3.822], [4.228, 4.667, 5.863], [3.97, 12.558, 7.386], [13.116, 3.415, 6.909], [12.9, 8.155, 8.587], [3.893, 4.221, 9.643], [2.06, 1.578, 7.226], [6.226, 6.923, 8.318], [1.221, 6.9, 10.561], [5.525, 2.089, 8.023], [8.918, 13.891, 3.87], [0.598, 3.082, 10.334], [10.486, 11.351, 12.027], [9.221, 9.574, 7.95], [1.413, 11.573, 13.674], [9.476, 3.256, 5.643], [0.77, 6.61, 6.069], [0.708, 12.242, 6.147], [1.296, 3.154, 3.863], [11.762, 11.181, 4.406], [12.353, 11.545, 8.484], [12.449, 0.985, 10.153], [2.154, 4.26, 13.357], [8.772, 8.284, 11.394]], "Te": [[9.131, 2.312, 9.16], [5.146, 6.684, 12.364], [12.704, 9.964, 0.458], [4.84, 4.109, 1.828], [5.203, 10.5, 13.745], [0.67, 13.454, 2.852], [11.202, 7.068, 5.273], [8.62, 10.351, 0.611], [10.386, 6.45, 0.846], [3.93, 13.575, 10.944], [11.569, 14.064, 6.699], [13.759, 5.948, 1.93], [8.604, 4.572, 12.426], [8.761, 2.823, 1.735], [13.077, 2.128, 13.818], [6.003, 10.596, 10.056], [1.487, 10.376, 9.587], [3.889, 8.941, 5.878], [7.589, 13.332, 7.463]]}}, "structure_relaxed_by_dft": {"cubic_cell_side_angstrom": 14.341, "positions_angstrom": {"Ge": [[2.016, 7.841, 4.382], [0.853, 3.854, 8.177], [9.102, 12.95, 10.987], [13.294, 10.203, 10.595], [2.491, 6.151, 2.399], [6.147, 5.358, 10.323], [4.597, 0.691, 13.148], [6.165, 11.282, 7.428], [9.885, 12.191, 5.665], [10.002, 6.273, 11.073], [14.072, 10.431, 7.097], [13.843, 14.293, 12.198], [1.985, 4.998, 11.223], [13.099, 0.46, 1.646], [7.375, 4.86, 1.394], [0.215, 8.51, 1.618], [7.162, 9.878, 2.625], [7.033, 0.662, 9.822], [10.742, 8.837, 1.543], [2.979, 11.894, 5.319], [10.707, 7.83, 7.835], [7.583, 8.809, 9.481], [3.781, 9.691, 1.795], [11.64, 13.45, 13.144], [7.908, 6.715, 14.021], [13.659, 5.112, 4.851], [2.512, 13.318, 0.994], [3.66, 8.143, 8.545], [3.023, 2.847, 5.581], [3.049, 11.138, 12.183], [10.623, 9.245, 4.0], [13.386, 6.052, 9.77], [10.592, 0.026, 9.211], [5.273, 0.38, 6.888], [14.185, 1.647, 5.49], [2.539, 5.821, 7.716], [0.71, 12.972, 8.778], [10.875, 2.473, 11.594], [10.203, 4.807, 3.254], [7.606, 2.868, 4.0], [10.51, 1.072, 4.818], [4.982, 12.615, 1.188], [4.551, 4.358, 13.548]], "Se": [[4.437, 1.078, 4.742], [11.418, 13.211, 1.195], [12.304, 2.011, 3.395], [5.651, 2.641, 12.247], [2.361, 8.0, 0.577], [2.621, 1.149, 0.037], [5.984, 11.91, 3.258], [5.626, 8.089, 2.357], [9.918, 5.768, 8.725], [9.65, 0.47, 12.64], [8.314, 9.535, 4.672], [0.615, 9.673, 3.645], [6.309, 0.024, 0.337], [12.185, 6.399, 11.9], [7.78, 5.463, 3.733], [4.125, 4.86, 6.086], [4.033, 12.692, 7.518], [13.12, 3.543, 7.004], [12.832, 8.357, 8.793], [3.792, 4.527, 9.762], [1.958, 1.803, 7.439], [6.217, 7.142, 8.407], [1.082, 7.125, 10.821], [5.291, 1.962, 8.574], [9.077, 13.862, 3.855], [0.492, 3.303, 10.491], [10.777, 11.445, 12.087], [9.281, 9.716, 8.012], [1.398, 11.778, 13.93], [9.523, 3.027, 5.644], [0.65, 6.819, 6.114], [0.752, 12.637, 6.218], [1.253, 3.28, 4.032], [11.893, 11.114, 4.658], [12.707, 11.852, 8.782], [12.564, 1.059, 10.226], [2.186, 4.357, 13.484], [8.813, 8.332, 11.463]], "Te": [[9.24, 2.325, 9.28], [5.24, 6.686, 12.575], [12.8, 9.862, 0.305], [4.99, 3.815, 1.682], [5.168, 10.615, 13.883], [0.82, 13.709, 2.936], [11.143, 7.018, 5.355], [8.793, 10.331, 0.636], [10.548, 6.362, 0.856], [3.969, 13.509, 11.152], [11.732, 14.098, 6.711], [14.121, 5.99, 1.993], [8.625, 4.573, 12.433], [9.104, 2.811, 1.624], [13.356, 2.045, 13.944], [6.142, 10.843, 10.12], [1.52, 10.4, 9.329], [3.789, 9.193, 5.927], [7.62, 13.684, 7.387]]}}, "run_times": ["melt and quench on a learned NEP in LAMMPS, and an anneal on PET-MAD-S 1.6, 6 runs (100 atoms): 1,042 to 1,518 s each on 4 vCPUs (AMD EPYC).", "r²SCAN+rVV10 relaxation in VASP, 6 runs (100 atoms): 640 to 1,735 s each on 16 vCPUs (AMD EPYC, Intel Xeon).", "r²SCAN response to a field in VASP, 4 runs (100 atoms): 2,322 to 2,820 s each on 16 vCPUs (AMD EPYC).", "r²SCAN+rVV10 force constants in VASP, 4 runs (100 atoms): 576 to 694 s each on 16 vCPUs (AMD EPYC, Intel Xeon).", "r²SCAN+rVV10 elastic constants in VASP, 6 runs (100 atoms): 667 to 1,395 s each on 16 vCPUs (AMD EPYC, Intel Xeon).", "HSE06 levels in VASP, 4 runs (100 atoms): 206 to 282 s each on 16 vCPUs (AMD EPYC).", "r²SCAN optical spectrum in VASP, 4 runs (100 atoms): 440 to 960 s each on 16 vCPUs (AMD EPYC)."]}